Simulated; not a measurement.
{"formula": "LuFe2O4", "space_group": "Pm", "property": "electronic permittivity and Born charges", "method": {"name": "HSE06 perturbation theory, with the ions held, on the structure from r²SCAN+U (U = 2.5 eV on Fe), in its magnetic order and averaged over that order's domains", "program": "dft", "known_error": "In our tests of HSE06 on 15 magnetic insulators, beside four in which it gave no value or didn't finish, the electronic permittivity was typically 6% from the measured one, and no crystal's mean error was much over 10%, except in two compounds of Eu, whose values were 20 and 51% too high."}, "notes": ["The indices and the reflectance, at normal incidence, hold well below the gap and above the vibrations, and the polarisability is by Clausius and Mossotti's relation. A single permittivity is a mean over directions, and the single index and the reflectance follow from the mean electronic permittivity. The principal indices are listed lowest first, and the birefringence is their spread.", "Tensors have x along a and y in the plane of a and b, and a Born tensor is that of the atom at its site's listed position, with a row for each direction of the field. An element's sites are numbered in the structure's order.", "The structure's stability wasn't tested in HSE06.", "The remaining notes are on the crystal's structure and ground state.", "In our tests on oxides, the gap in r²SCAN with a U missed measured ones by 0.5 eV on average, and was about as often too wide as too narrow.", "r²SCAN+U can choose the wrong magnetic order, or give one to a crystal that really has none."], "caution": "Some of these results are doubtful; see the notes after them.", "values": {"electronic_permittivity": 6.92, "refractive_index": 2.63, "principal_refractive_indices": [2.144, 2.263, 3.323], "birefringence": 1.179, "reflectance_below_the_gap": 0.202, "electronic_polarisability_Å3_per_formula_unit": 12.4, "electronic_permittivity_tensor": [[11.0, 0, -0.12], [0, 5.12, 0], [-0.12, 0, 4.6]], "born_charges_e": [{"site": "Lu1", "mean": 3.82, "tensor": [[4.22, 0, -0.25], [0, 3.5, 0], [0.24, 0, 3.73]]}, {"site": "Lu2", "mean": 3.98, "tensor": [[4.63, 0, -0.04], [0, 3.5, 0], [-0.25, 0, 3.8]]}, {"site": "Fe1", "mean": 1.88, "tensor": [[0.27, 0, 0.22], [0, 2.5, 0], [0.07, 0, 2.87]]}, {"site": "Fe2", "mean": 3.92, "tensor": [[4.59, 0, -0.04], [0, 3.77, 0], [-0.14, 0, 3.41]]}, {"site": "Fe3", "mean": 4.63, "tensor": [[6.31, 0, 0.27], [0, 4.01, 0], [0.24, 0, 3.55]]}, {"site": "Fe4", "mean": 1.44, "tensor": [[-0.77, 0, -0.13], [0, 2.32, 0], [-0.16, 0, 2.78]]}, {"site": "O1", "mean": -3.18, "tensor": [[-4.61, 0, 0.79], [0, -2.71, 0], [0.06, 0, -2.23]]}, {"site": "O2", "mean": -2.48, "tensor": [[-2.55, 0, -1.31], [0, -2.06, 0], [0.27, 0, -2.84]]}, {"site": "O3", "mean": -1.77, "tensor": [[-0.39, 0, -0.8], [0, -3.08, 0], [-0.17, 0, -1.83]]}, {"site": "O4", "mean": -2.53, "tensor": [[-2.47, 0, 1.38], [0, -1.98, 0], [-0.12, 0, -3.15]]}, {"site": "O5", "mean": -2.57, "tensor": [[-2.57, 0, -1.05], [0, -2.0, 0], [0.15, 0, -3.14]]}, {"site": "O6", "mean": -3.33, "tensor": [[-4.93, 0, 0.43], [0, -2.62, 0], [0.03, 0, -2.45]]}, {"site": "O7", "mean": -2.43, "tensor": [[-2.4, 0, 1.17], [0, -2.03, 0], [-0.21, 0, -2.86]]}, {"site": "O8", "mean": -1.36, "tensor": [[0.69, 0, -0.65], [0, -3.11, 0], [0.01, 0, -1.65]]}]}, "structure": {"cell": {"a": 5.82, "b": 3.249, "c": 8.389, "beta": 100.3}, "sites": [["Lu", "1a", 0, 0, 0], ["Lu", "1b", 0.4623, 0.5, 0.8685], ["Fe", "1a", 0.123, 0, 0.5658], ["Fe", "1a", 0.6607, 0, 0.5723], ["Fe", "1b", 0.3322, 0.5, 0.3062], ["Fe", "1b", 0.7997, 0.5, 0.293], ["O", "1a", 0.0861, 0, 0.313], ["O", "1a", 0.2049, 0, 0.8014], ["O", "1a", 0.5611, 0, 0.3299], ["O", "1a", 0.6895, 0, 0.7999], ["O", "1b", 0.2609, 0.5, 0.0732], ["O", "1b", 0.3939, 0.5, 0.5581], ["O", "1b", 0.7742, 0.5, 0.0631], ["O", "1b", 0.8711, 0.5, 0.539]], "relaxed_in": "r²SCAN+U (U = 2.5 eV on Fe)", "starting_structure": "a calculated one from the Open Quantum Materials Database"}, "ground_state": {"method": "r²SCAN+U", "program": "dft", "energy_above_hull_meV_per_atom": 27, "magnetic_order": "antiferromagnetic"}, "notes_on_the_results": {"notes": ["Where the gap without exact exchange is narrow or closed, as it is here, HSE06's electronic permittivity can be far off.", "The remaining notes are on the crystal's structure and ground state.", "Another structure of this formula, one from the Materials Project in space group P-1, lies 7 meV per atom below the crystal.", "The lowest calculated mixture of competing phases rests on the fitted energy of Fe, with which that metal's compounds are usually off by 0.1 eV for each of its atoms, and seldom by over 0.3. Alloys and other metal-rich compounds of Fe are left out in r²SCAN+U, and one of them might lower the mixture.", "In its magnetic order, a distortion shifts atoms by up to 0.02 Å, which is averaged out in the structure that is given."]}, "run_times": {"this_property": ["HSE06 single point (28 atoms, 24 k-points, spin-polarised): 17 min on 16 vCPUs (Intel Xeon).", "HSE06 DFPT permittivity and Born charges with their ground state (28 atoms, 24 k-points, further k-points of its own for the field's response, spin-polarised): 56 min on 32 vCPUs (Intel Xeon).", "Together these used 34 vCPU-hours."]}}